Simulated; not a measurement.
{"formula": "YMgPd4Zn2", "space_group": "R-3m", "property": "optical response and colour of a metal", "method": {"name": "r²SCAN", "program": "dft", "known_error": "In our tests on 21 metals, its reflectance near 633 nm missed the measured one by 4 percentage points in the median, but by 19 to 28 in copper, TiN and AuAl₂, and in an earlier test by 38 in VN."}, "notes": ["The spectrum is that of independent particles, without local fields or spin–orbit coupling. The free electrons' damping isn't calculated, but taken as 0.1 eV. The transitions between bands are smeared by 0.1 eV, and their lifetimes, which would smooth peaks and dips, are left out.", "A reflectance is a flat surface's at normal incidence, and the colour is that of its mirror reflection in daylight. They and ε are means over polarisations. The film is free-standing and has that mean ε, and the sunlight is AM1.5G. The sphere is far smaller than the wavelength, and a value for a range is a mean over photon energy.", "The lowest plasmon is taken as the first energy at which ε₁ rises through zero with an ε₂ under 2, or under 5 if that zero is sharp. The strongest peak of energy loss can lie far higher. Over 8 eV ε₁ often grazes zero, so the plasmon can be many eV wide, and another zero could have counted. Its energy hasn't been tested against measurement."], "values": {"unscreened_plasma_energy_of_free_electrons_eV": 5.91, "least_unscreened_plasma_energy_over_polarisations_eV": 4.52, "polarisation_of_plasmon_and_onset": "across c", "lowest_plasmon_eV": 10.81, "interband_onset_eV": null, "reflectance_percent": {"450 nm": 42, "550 nm": 58, "633 nm": 67, "650 nm": 68}, "permittivity_at_633_nm": {"ε1": -9.5, "ε2": 10}, "interband_ε2": {"0.5 eV": 55, "0.75 eV": 38, "1 eV": 31, "1.25 eV": 19, "1.5 eV": 14, "2 eV": 9.3, "3 eV": 8.3, "5 eV": 5.2}, "plasmonic_quality_−ε1/ε2_at_633_nm": 0.93, "colour_CIELAB": {"L*": 81, "a*": 2, "b*": 15, "C*": 15}, "sunlight_absorbed_by_an_opaque_piece_percent": 31, "daylight_through_a_10_nm_film_percent": 41, "width_of_hyperbolic_range_eV": 0.0, "absorption_of_a_small_sphere_in_water_um2_per_um3": {"400 to 700 nm": 28, "700 to 1350 nm": 4.0}, "mean_interband_ε2_from_800_to_2500_nm": 29}, "structure": {"cell": {"a": 4.419, "c": 23.219}, "sites": [["Y", "3a", 0, 0, 0], ["Mg", "3b", 0, 0, 0.5], ["Pd", "6c", 0, 0, 0.1262], ["Pd", "6c", 0, 0, 0.3899], ["Zn", "6c", 0, 0, 0.2441]], "relaxed_in": "r²SCAN", "starting_structure": "a calculated one from the Alexandria database"}, "ground_state": {"method": "r²SCAN", "program": "dft", "energy_above_hull_meV_per_atom": 63, "magnetic_order": "none"}, "notes_on_the_results": {"notes": ["The free electrons' plasma energy is 5.91 eV (6.5 across c and 4.5 along c). The plasmon is given for light polarised across c, where the crystal conducts best. That polarisation's ε₁ first rises through zero at 2.88 eV, but with an ε₂ of 7.2 that is too damped to count as a plasmon. The lowest zero that is sharp, or has little loss, is the plasmon at 10.81 eV.", "For light polarised across c, the ε₂ of the transitions between bands is already over 1 at 0.3 eV, the lowest energy that is looked at, so no onset is given. A clear window, in which it stays under 1 just above the plasmon, is looked for only where the plasmon lies under 5 eV.", "The absorption of a small sphere of it in water has no strong, clear peak between 0.5 and 5 eV, but rises to 97 μm² per μm³ by 5 eV. The sphere's plasmon needs ε₁ near −3.5 and a small ε₂.", "From 5.66 eV to 6.52 eV, ε₁ is negative for one polarisation and positive for another, and that is the widest of several such stretches. But to count as hyperbolic it has to be larger in size than ε₂ in both, and no such range is 0.05 eV wide. Within that stretch it comes nearest at 5.87 eV, where ε is −0.90 + 3.6i across c and 0.91 + 3.5i along c."]}, "run_times": {"this_property": ["r²SCAN single point with independent-particle optics (8 atoms, 500 k-points, 125 bands, k·p interpolation between the k-points): 86 s on 4 vCPUs (AMD EPYC)."]}}